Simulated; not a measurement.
{"formula": "Sr2IrPtAl4", "space_group": "Amm2", "property": "Mössbauer parameters", "of": {"nucleus": "193Ir"}, "method": {"name": "r²SCAN", "program": "dft", "known_error": "These runs use's own PAW data, which differ from the ground state's."}, "notes": ["Spin–orbit coupling is left out, which can move the gradients at and beside Ir and Pt. In our tests it moved some heavy elements' by next to nothing, and Bi's in Bi₂Se₃ by over half."], "values": {"sites": {"Ir": {"isomer_shift_mm_per_s": 1.15, "quadrupole_splitting_mm_per_s": 3.6, "Vzz_1e21_V_per_m2": 23.3, "asymmetry": 0.1, "Vzz_axis": "along c"}}}, "structure": {"cell": {"a": 7.336, "b": 4.227, "c": 11.506}, "sites": [["Sr", "2a", 0, 0, 0], ["Sr", "2b", 0.5, 0, 0.0972], ["Ir", "2a", 0, 0, 0.267], ["Pt", "2b", 0.5, 0, 0.829], ["Al", "4c", 0.1849, 0, 0.7323], ["Al", "4c", 0.3088, 0, 0.364]], "relaxed_in": "r²SCAN", "starting_structure": "a calculated one from the Open Quantum Materials Database"}, "ground_state": {"method": "r²SCAN", "program": "dft", "energy_above_hull_meV_per_atom": 0, "magnetic_order": "none"}, "notes_on_the_results": {"notes": ["The parameters are for atoms at rest. Velocities are for the γ ray of 73 keV. The splitting has the sign of eQVzz, for the ground level's tabulated quadrupole moment Q of +751 mb (Stone, IAEA, INDC(NDS)-0833, 2021).", "By Löwdin's projections in the DFT code, Ir's d orbitals hold 8.25 electrons, and dxy + dx²−y² − (dxz + dyz)/2 − dz² is −0.09, with z along the axis of Vzz. These counts move charge from anions to cations, so they compare only between sites with like neighbours, and to about 0.03 electron. A positive imbalance makes Vzz more positive, but uneven p orbitals, which aren't counted, often outweigh it.", "The isomer shift is against Ir metal, from the density at the nucleus by a straight line that is fitted to the measured shifts of 7 sites. So few sites make the known error itself unsure, and five of them are complex ions, which we calculated in salts of our own choice."]}, "run_times": {"this_property": ["r²SCAN single point with electric field gradients (8 atoms, 2,240 k-points): 4.7 min on 4 vCPUs (Intel Xeon).", "r²SCAN single point with electric field gradients on a coarser k-mesh as a check (8 atoms, 1,120 k-points): 58 s on 4 vCPUs (Intel Xeon).", "r²SCAN single point (8 atoms, 540 k-points): 27 s on 4 vCPUs (AMD EPYC).", "Together these used 25 vCPU-minutes."]}}